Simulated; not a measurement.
{"formula": "RbYTe2", "space_group": "P6_3/mmc", "property": "phonon spectrum", "method": {"name": "harmonic phonons by finite displacements in r²SCAN+rVV10", "program": "The DFT code for the forces and phonopy 4.13 for the interpolation, with our own scripts for the force constants and sums", "known_error": "In our tests of r²SCAN on insulators without moments, the highest optical frequency at Γ, without any longitudinal shift, was typically 1.3% from the measured one (91 crystals) and the entropy at 298 K 1.2% (62), with nine in ten within about 6 and 4%, but one soft polar mode was 30% too low."}, "notes": ["The force constants are from frozen waves at 4 distinct wavevectors, on a superlattice that is at least 8 Å across.", "The LO–TO splitting is from Born charges and ε∞ found by perturbation theory with r²SCAN.", "On a superlattice under 10 Å across the displacements may be off by 5% or more, since it has few of the long waves on which they rest.", "The sums over the modes are given whether or not the crystal survives to each temperature, and leave out anharmonicity and thermal expansion.", "An instability between the calculated wavevectors could be missed, as could a weak one to a uniform strain.", "The Debye temperature is that of a Debye spectrum with the same mean frequency, and can lie far from the usual one, which rests on the sound waves.", "The dispersion's lines are in the reciprocal axes of the conventional cell, and run from Γ up to the wave that doubles the primitive cell. A point with * is interpolated, which is least sure for the lowest branches, and can make a real mode imaginary. At ζ = 0 the longitudinal modes have their shift for that direction. On a superlattice under 10 Å across, a low mode with * can be off by half or more, as one was in our test of HfVGe.", "The values leave out spin–orbit coupling.", "The remaining notes are on the crystal's structure and ground state.", "The gap in r²SCAN+rVV10 is typically 20 to 30% too narrow, by our tests.", "With spin–orbit coupling a gap in r²SCAN+rVV10 is usually too narrow, so it needn't be nearer the real one than the gap without."], "structure": {"cell": {"a": 4.48, "c": 16.929}, "sites": [["Rb", "2c", "1/3", "2/3", 0.25], ["Y", "2a", 0, 0, 0], ["Te", "4f", "1/3", "2/3", 0.6009]], "relaxed_in": "r²SCAN+rVV10", "starting_structure": "a calculated one from the Materials Project"}, "values": {"has_imaginary_modes": false, "highest_frequency_cm-1": 195, "optical_frequencies_at_gamma_cm-1": [31, 31, 52, 56, 56, 70, 70, 85, 94, 94, 98, 98, 100, 121, 129, 129, 130, 130, 136, 183, 195], "frequencies_at_zone_boundary_cm-1": {"A": [20, 20, 20, 20, 32, 32, 64, 64, 64, 64, 96, 96, 96, 96, 100, 100, 129, 129, 129, 129, 132, 132, 195, 195], "M": [48, 54, 59, 60, 64, 73, 76, 77, 78, 87, 92, 92, 99, 99, 104, 108, 118, 123, 128, 128, 133, 134, 175, 179], "L": [52, 52, 57, 57, 72, 72, 72, 72, 84, 84, 95, 95, 96, 96, 106, 106, 121, 121, 128, 128, 134, 134, 177, 177]}, "dispersion_cm-1": {"(ζ, 0, 0)": {"ζ = 0": [0, 0, 0, 31, 31, 52, 56, 56, 70, 71, 85, 94, 94, 99, 99, 100, 121, 129, 129, 130, 136, 183, 184, 195], "ζ = 1/8*": [23, 24, 37, 40, 42, 43, 56, 69, 71, 73, 83, 92, 92, 97, 102, 105, 119, 125, 129, 130, 156, 177, 181, 186], "ζ = 1/4*": [41, 41, 43, 54, 57, 59, 68, 73, 75, 83, 85, 90, 95, 96, 107, 109, 118, 118, 129, 130, 157, 159, 173, 183], "ζ = 3/8*": [47, 52, 54, 58, 62, 69, 74, 76, 77, 88, 91, 94, 97, 99, 105, 107, 118, 119, 128, 129, 140, 140, 175, 181], "ζ = 1/2": [48, 54, 59, 60, 64, 73, 76, 77, 78, 87, 92, 92, 99, 99, 104, 108, 118, 123, 128, 128, 133, 134, 175, 179]}, "(ζ, ζ, 0)": {"ζ = 0": [0, 0, 0, 31, 31, 52, 56, 56, 70, 71, 85, 94, 94, 99, 99, 100, 121, 129, 129, 130, 136, 183, 184, 195], "ζ = 1/6*": [40, 49, 52, 59, 60, 62, 68, 75, 79, 84, 86, 87, 98, 99, 102, 103, 115, 118, 132, 132, 157, 160, 169, 177], "ζ = 1/4*": [49, 62, 62, 66, 67, 68, 70, 77, 85, 86, 93, 94, 94, 99, 101, 104, 114, 116, 133, 134, 147, 149, 163, 166], "ζ = 1/3*": [57, 61, 61, 62, 70, 70, 73, 80, 86, 86, 96, 96, 101, 101, 105, 106, 106, 109, 134, 136, 152, 152, 154, 154], "ζ = 1/2": [48, 54, 59, 60, 64, 73, 76, 77, 78, 87, 92, 92, 99, 99, 104, 108, 118, 123, 128, 128, 133, 134, 175, 179]}, "(0, 0, ζ)": {"ζ = 0": [0, 0, 0, 31, 31, 52, 56, 56, 70, 70, 85, 94, 94, 99, 99, 118, 121, 129, 129, 130, 130, 136, 195, 195], "ζ = 1/8*": [5, 5, 8, 30, 30, 50, 57, 57, 70, 70, 86, 94, 94, 98, 98, 115, 123, 129, 129, 130, 130, 136, 195, 195], "ζ = 1/4*": [10, 10, 16, 28, 28, 45, 59, 59, 69, 69, 90, 94, 94, 98, 98, 110, 127, 129, 129, 129, 129, 135, 195, 195], "ζ = 3/8*": [15, 15, 24, 24, 24, 39, 61, 61, 67, 67, 95, 95, 95, 97, 97, 105, 129, 129, 129, 129, 130, 134, 195, 195], "ζ = 1/2": [20, 20, 20, 20, 32, 32, 64, 64, 64, 64, 96, 96, 96, 96, 100, 100, 129, 129, 129, 129, 132, 132, 195, 195]}}, "density_of_states": {"bin_width_cm-1": 10, "percent_of_modes": [0, 0, 1, 2, 4, 8, 12, 9, 7, 13, 10, 7, 4, 8, 3, 2, 3, 5, 1, 0]}, "mean_frequency_cm-1": 98, "mean_frequency_by_element_cm-1": {"Rb": 76, "Y": 128, "Te": 95}, "debye_temperature_of_the_mean_frequency_K": 189, "widest_gap_cm-1": 0, "zero_point_energy_meV_per_atom": 18.3, "vibrational_free_energy_meV_per_atom": {"50 K": 17, "100 K": 9, "200 K": -21, "298 K": -63, "600 K": -236, "1000 K": -526}, "vibrational_entropy_J_per_K_mol_atoms": {"50 K": 8.2, "100 K": 20.5, "200 K": 36.1, "298 K": 45.8, "600 K": 63.0, "1000 K": 75.7}, "isochoric_heat_capacity_J_per_K_mol_atoms": {"50 K": 13.7, "100 K": 20.9, "200 K": 23.8, "298 K": 24.4, "600 K": 24.8, "1000 K": 24.9}, "isochoric_specific_heat_at_298_K_J_per_g_K": 0.227, "mean_on_site_force_constant_N_per_m": {"Rb": 31, "Y": 96, "Te": 75}, "rms_displacement_along_one_axis_at_298_K_Å": {"Rb": 0.138, "Y": 0.103, "Te": 0.104}, "rms_displacement_along_one_axis_at_0_K_Å": {"Rb": 0.053, "Y": 0.043, "Te": 0.04}, "rms_displacement_by_axis_at_298_K_Å": {"Rb": {"c": 0.126, "perpendicular to c": 0.143}, "Y": {"c": 0.112, "perpendicular to c": 0.098}, "Te": {"c": 0.104, "perpendicular to c": 0.103}}}, "ground_state": {"method": "r²SCAN+rVV10", "program": "dft", "energy_above_hull_meV_per_atom": 0, "magnetic_order": "none"}, "notes_on_the_results": {"notes": ["The optical frequencies at Γ are without the shift of the longitudinal modes, which takes none above the highest.", "The zone's boundary is listed only where a wave doubles the cell. The softest mode there has 62% of its kinetic energy on Te, 23% on Y and 15% on Rb, and moves the atoms mostly perpendicular to c.", "The spectrum has no gap wider than 6 cm⁻¹."]}, "run_times": {"this_property": ["r²SCAN+rVV10 single point (8 atoms, 96 k-points): 12 s on 4 vCPUs (AMD EPYC).", "r²SCAN+rVV10 single point, 17 runs: from 9 s (8 atoms, 96 k-points) to 20 s (16 atoms, 48 k-points) on 16 vCPUs (AMD EPYC), summing to 4.2 min.", "r²SCAN DFPT permittivity and Born charges with their ground state (8 atoms, 72 k-points, 128-point k-mesh for the density and further k-points of its own for the field's response): 23 s on 16 vCPUs (AMD EPYC).", "phonopy, phonon spectrum and thermal properties from given force constants (8 atoms): 2 s on 4 vCPUs (AMD EPYC).", "phonopy, phonon density of states from given force constants (8 atoms): 2 s on 4 vCPUs (AMD EPYC).", "phonopy, phonon dispersion from given force constants (8 atoms): 1 s on 4 vCPUs (AMD EPYC).", "Together these used 75 vCPU-minutes."]}}